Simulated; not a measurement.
{"property": "how strain changes a hop's barrier", "host": "4H-SiC", "formula": "SiC", "defect": "an interstitial O", "symbol": "O_i", "method": "Plane-wave PAW DFT, in a supercell of 160 sites with one k-point away from Γ, Gaussian smearing of 0.01 eV and no symmetry, at 0 K and without vibrations, dispersion or spin–orbit coupling. The starts are the lowest form and the highest saddle of the lowest path for long-range travel that a search with elastic bands had found in r²SCAN, without strain and with an older build. r²SCAN relaxed the atoms to 0.005 eV/Å without strain, and to 0.01 at each strain of the series. The saddle, to twice those forces, came from a minimum-mode search that tested its curvature and order once but not its ends, and was mostly followed by relaxations across that mode and our own Newton steps along it. HSE06, PBEsol and DD-r²SCAN each moved the atoms again, without strain. Each method has its own lattice and elastic constants, and its cutoff's middle is 570 eV in r²SCAN, 510 eV in HSE06, 510 eV in PBEsol and 570 eV in DD-r²SCAN. DD-r²SCAN is a dielectric-dependent global hybrid on r²SCAN, whose 15.1% of exact exchange is the inverse of r²SCAN's optical permittivity. Each relaxed cell was searched for lower electronic states. A strained one starts from the unstrained structure and magnetic order, so another form may come lower under strain. Dipoles come from the stress less the perfect supercell's, averaged over the defect's own symmetry. Charged formation energies have Kumagai and Oba's correction, with r²SCAN's static permittivity and its slope in the strain. Their dipoles take the band edge's own slope, in place of the program's estimated offset. A barrier is a plain difference of energies.", "known_error": "This kind missed its check against measurements. The main methods missed five measured migration volumes, all small, by 93% of their mean size on average. Only one was in a host with a gap, germanium, where r²SCAN has the right sign but over twice the size. No saddle's anisotropy was checked. A migration volume can depend on the supercell's size, mostly in oxides and Ge. In r²SCAN a larger supercell changed 13 of 77 migration volumes by over 10% and 0.5 Å³, with a median of 19% among those. Ten of them were among the 32 in oxides, and two among the five in Ge.", "definitions": "Strain and stress are positive in tension. The conventional cell's a lies along x and its b in the plane of x and y, and tensors are listed as xx, yy, zz, yz, xz and xy. The elastic dipole is minus the formation energy's slope in the strain, with the atoms' chemical potentials fixed. The relaxation volume is that energy's slope in the pressure, where 1 Å³ is 6.24 meV/GPa. It's the crystal's change of volume at a fixed number of sites. An atom's listed neighbours are only its nearest, and may leave out bonds that are over about a tenth longer. A charged defect's values depend on where its electrons go, and have the Fermi level tied to the valence band's top unless they name the conduction band. Where a strain splits either edge, dipoles and slopes take its mean. The barrier is the saddle's energy over the lowest form's, which needn't lie beside it, and leaves out the defect's formation. The migration dipole is the saddle's less the mean over the lowest form's orientations, and a positive migration volume means that pressure raises the barrier. Under biaxial strain the crystal is a film on the named plane with a free face, and under uniaxial stress a bar along the named direction with free sides, both by linear elasticity. Slopes are for the printed orientation under each equivalent plane or direction. The series takes at each sign the one that lowers the energy most, as if the defect could turn, and does so for the form and the saddle separately, so it gives the easiest copy of this hop, which needn't be enough for long-range travel. The barrier's slopes hold only while a strain splits the lowest form's orientations by less than kT.", "notes": ["This charge needn't be the stable one at a given Fermi level.", "The series changes the barrier by more than the margin at which the search met another path's top. No such rival was strained, so at the larger strains this needn't be the barrier to travel.", "Without strain, one such path runs only within one plane, or any equivalent one, and the search found none as low that spreads further.", "PBEsol has no value for the saddle, since its spin was shared out differently.", "In r²SCAN the search for lower electronic states lowered the saddle by 0.02 eV, and the values are for that lower state.", "In r²SCAN the saddle has a carrier that is only weakly bound, and spreads over many atoms. Its dipole's shape and axis may follow the supercell and its k-point, so those, its slopes and its series away from pure pressure are unreliable in every method."], "host_crystal": {"space_group": "P6_3mc", "a_b_c_Å": {"r²SCAN": [3.078, 3.078, 10.077], "HSE06": [3.073, 3.073, 10.056], "PBEsol": [3.078, 3.078, 10.075], "DD-r²SCAN": [3.069, 3.069, 10.048]}, "volume_per_atom_Å3": {"r²SCAN": 10.33, "HSE06": 10.28, "PBEsol": 10.33, "DD-r²SCAN": 10.25}, "bulk_modulus_GPa": {"r²SCAN": 227, "HSE06": 232, "PBEsol": 222, "DD-r²SCAN": 235}, "elastic_constants_in_r²SCAN_GPa": {"C11": 525, "C12": 108, "C13": 51, "C33": 573, "C44": 172, "C66": 208}, "band_gap_eV": {"r²SCAN": 2.61, "HSE06": 3.15, "PBEsol": 2.12, "DD-r²SCAN": 3.51}, "gap_under_pressure_meV_per_GPa": {"r²SCAN": 2.3, "HSE06": 2.3, "PBEsol": 1.1, "DD-r²SCAN": 3.0}}, "lowest_form": {"charge": -2, "net_spin_μB": 0, "structure_in_r²SCAN": {"point_group_within_0.1_Å": "3m", "in_words": "One O lies between the sites, with 4 Si at 1.77 to 1.79 Å.", "nearest_atoms_Å": ["O 0.00 0.00 0.00", "Si 0.00 0.00 1.77", "Si 0.00 1.68 -0.62", "Si -1.45 -0.84 -0.62", "Si 1.46 -0.84 -0.62"]}, "Bader_charges_and_volumes_in_r²SCAN": "O -1.79 e and 8.6 Å³; the perfect host's C -2.89 e and 16.5 Å³; the perfect host's Si +2.89 e and 4.2 Å³", "elastic_dipole_eV": {"r²SCAN": [10.8, 10.8, 21.9, 0.0, 0.0, 0.0], "HSE06": [11.0, 11.0, 21.9, 0.0, 0.0, 0.0], "PBEsol": [9.9, 9.9, 21.4, 0.0, 0.0, 0.0], "DD-r²SCAN": [11.2, 11.2, 22.2, 0.0, 0.0, 0.0]}, "relaxation_volume_Å3": {"r²SCAN": 10.3, "HSE06": 10.1, "PBEsol": 10.0, "DD-r²SCAN": 10.2}, "relaxation_volume_with_the_Fermi_level_at_the_conduction_band_Å3": {"r²SCAN": 9.5, "HSE06": 9.4, "PBEsol": 9.6, "DD-r²SCAN": 9.2}}, "saddle": {"charge": -2, "net_spin_μB": 0, "structure_in_r²SCAN": {"point_group_within_0.1_Å": "1", "in_words": "One O lies between the sites, with 1 Si at 1.62 Å, 1 C at 1.77 Å and 1 Si at 1.79 Å. One C has 1 O at 1.77 Å and 3 Si at 1.78 to 1.86 Å, and lies 0.67 Å from a site of C, which in the perfect crystal has 4 neighbours at a mean 1.89 Å. The host's other largest moves are Si by 0.46 Å. The largest moments, in μB, are 0.20 on C, 0.11 on O and -0.11 on Si.", "nearest_atoms_Å": ["C -0.36 0.62 -0.51", "O 0.36 -0.62 0.51", "Si -0.18 -2.15 0.62", "Si -0.27 0.12 -2.21", "Si -1.86 1.02 0.38", "Si 1.24 0.93 0.39"]}, "Bader_charges_and_volumes_in_r²SCAN": "O -1.51 e and 10.1 Å³; C -2.15 e and 13.5 Å³", "elastic_dipole_eV": {"r²SCAN": [7.9, 20.4, 22.9, -6.0, -0.4, -4.6], "HSE06": [7.2, 21.2, 23.2, -5.8, -0.1, -4.7], "DD-r²SCAN": [8.6, 20.6, 23.3, -5.8, -0.6, -4.4]}, "relaxation_volume_Å3": {"r²SCAN": 12.1, "HSE06": 11.9, "DD-r²SCAN": 12.0}, "relaxation_volume_with_the_Fermi_level_at_the_conduction_band_Å3": {"r²SCAN": 11.4, "HSE06": 11.2, "DD-r²SCAN": 11.0}}, "hop": {"largest_moves_between_its_ends": "O by (-1.0, 0.1, -1.0) Å", "barrier_eV": {"r²SCAN": 3.13, "HSE06": 3.31, "DD-r²SCAN": 3.4}, "migration_dipole_eV": {"r²SCAN": [-2.8, 9.7, 1.1, -6.0, -0.4, -4.6], "HSE06": [-3.7, 10.3, 1.4, -5.8, -0.1, -4.7], "DD-r²SCAN": [-2.6, 9.4, 1.1, -5.8, -0.6, -4.4]}, "migration_volume_Å3": {"r²SCAN": 1.9, "HSE06": 1.8, "DD-r²SCAN": 1.8}, "slopes_of_the_barrier": {"meV_per_%_of_biaxial_strain": {"(0 0 1)": {"r²SCAN": -67, "HSE06": -63, "DD-r²SCAN": -66}}, "meV_per_%_of_strain_under_uniaxial_stress": {"[1 0 0]": {"r²SCAN": 48, "HSE06": 60, "DD-r²SCAN": 46}, "[1 1 0]": {"r²SCAN": -16, "HSE06": -18, "DD-r²SCAN": -17}, "[0 1 0]": {"r²SCAN": -113, "HSE06": -117, "DD-r²SCAN": -108}}}, "classical_rates_with_an_assumed_prefactor_of_1e13_per_s": {"at_400_°C": {"log10_of_hops_per_s": {"r²SCAN": -10.5, "HSE06": -11.8, "DD-r²SCAN": -12.5}, "factor_at_1_GPa_of_pressure": {"r²SCAN": 0.82, "HSE06": 0.82, "DD-r²SCAN": 0.82}, "range_of_the_methods_in_decades": 2.0}, "at_1000_°C": {"log10_of_hops_per_s": {"r²SCAN": 0.6, "HSE06": -0.1, "DD-r²SCAN": -0.5}, "factor_at_1_GPa_of_pressure": {"r²SCAN": 0.9, "HSE06": 0.9, "DD-r²SCAN": 0.9}, "range_of_the_methods_in_decades": 1.1}}}, "agreement_of_the_methods": "Each of the defect's volumes and slopes has 3 to 4 methods. Of the 9 that aren't close to zero, they agree on every sign, and their range is a median 4% of the largest size.", "series_in_r²SCAN": {"hydrostatic_pressure": {"volume_change_%": [-1.5, 0.0, 1.5], "pressure_GPa": [3.51, 0.0, -3.3], "lowest_form": {"mean_distance_from_O_to_its_4_nearest_Si_Å": [1.779, 1.785, 1.792]}, "saddle": {"mean_distance_from_O_to_its_2_nearest_Si_Å": [1.697, 1.703, 1.709]}, "barrier_eV": [3.173, 3.133, 3.093]}, "biaxial_strain_on_(0 0 1)": {"strain_%": [-2.0, -1.0, 0.0, 1.0, 2.0], "stress_GPa": [-13.58, -6.51, 0.0, 5.98, 11.45], "volume_change_per_unit_strain": 1.82, "lowest_form": {"mean_distance_from_O_to_its_4_nearest_Si_Å": [1.771, 1.778, 1.785, 1.793, 1.8]}, "saddle": {"mean_distance_from_O_to_its_2_nearest_Si_Å": [1.683, 1.693, 1.703, 1.714, 1.729]}, "barrier_eV": [3.223, 3.189, 3.133, 3.054, 2.953]}, "uniaxial_stress_along_[1 0 0]_unless_another_is_named": {"strain_%": [-1.0, 0.0, 1.0], "stress_GPa": [-5.12, 0.0, 4.86], "volume_change_per_unit_strain": 0.73, "lowest_form": {"mean_distance_from_O_to_its_4_nearest_Si_Å": [1.783, 1.785, 1.788]}, "saddle": {"direction": ["[1 0 0]", null, "[0 1 0]"], "mean_distance_from_O_to_its_2_nearest_Si_Å": [1.704, 1.703, 1.702]}, "barrier_eV": [3.073, 3.133, 3.009]}}, "run_times": ["r²SCAN relaxation and search for lower states of the perfect supercell, in the DFT code (160 atoms): 89 s on 8 vCPUs (AMD EPYC).", "r²SCAN relaxation and search for lower states, in the DFT code (161 atoms): 86 s on 8 vCPUs (AMD EPYC).", "r²SCAN relaxations and searches for lower states under strain of the perfect supercell, in the DFT code, 4 runs (160 atoms): 114 to 222 s each on 8 vCPUs (AMD EPYC).", "r²SCAN relaxations and searches for lower states under strain, in the DFT code (161 atoms): 467 s on 8 vCPUs (AMD EPYC).", "r²SCAN saddle search and search for lower states, in the DFT code (161 atoms): 762 s on 8 vCPUs (AMD EPYC).", "r²SCAN saddle searches and searches for lower states under strain, in the DFT code (161 atoms): 2,800 s on 8 vCPUs (AMD EPYC).", "HSE06 relaxation and search for lower states of the perfect supercell, in the DFT code (160 atoms): 21 s on one H100.", "HSE06 relaxation and search for lower states, in the DFT code (161 atoms): 50 s on one H200.", "HSE06 saddle search and search for lower states, in the DFT code (161 atoms): 39 s on one H200.", "PBEsol relaxation and search for lower states of the perfect supercell, in the DFT code (160 atoms): 37 s on 8 vCPUs (AMD EPYC).", "PBEsol relaxation and search for lower states, in the DFT code (161 atoms): 68 s on 8 vCPUs (AMD EPYC).", "PBEsol saddle search and search for lower states, in the DFT code (161 atoms): 342 s on 8 vCPUs (AMD EPYC).", "DD-r²SCAN relaxation and search for lower states of the perfect supercell, in the DFT code (160 atoms): 26 s on one H100.", "DD-r²SCAN relaxation and search for lower states, in the DFT code (161 atoms): 34 s on one H100.", "DD-r²SCAN saddle search and search for lower states, in the DFT code (161 atoms): 65 s on one H200."]}